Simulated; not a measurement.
{"formula": "ErScS3", "space_group": "Pnma", "property": "elastic stiffness", "method": {"name": "r²SCAN, from the stresses under strains of about 1% with the atoms relaxed, at 0 K", "program": "our DFT code", "known_error": "In our tests of r²SCAN on semiconductors and insulators without moments, the bulk modulus was typically 6% from the measured one (167 crystals), and the shear modulus 4%, mostly too high (57)."}, "notes": ["The constants are the independent ones, in Voigt's notation, with x along a and y in the plane of a and b.", "The first three moduli are a polycrystal's, as Hill's means of Reuss's and Voigt's bounds, and they give the sound speeds and the Debye temperature. The hydrostatic bulk modulus is a single crystal's, in the limit of zero pressure. The minimum conductivity is Cahill's estimate of what vibrations alone would carry in the same solid fully disordered, at high temperature, and isn't the crystal's.", "An elastically stable crystal can still have unstable vibrations.", "With 4f held in the core, any softening from those electrons' order or their response to a strain is left out. In our tests on 19 such crystals of trivalent lanthanides, eight of them elements, the bulk modulus was typically 4% from the measured one.", "The remaining notes are on the crystal's structure and ground state.", "Er is calculated as trivalent, with its 4f electrons held in the core, so their moment and levels are left out. Its PAW file is pslibrary's, regenerated with an added f projector that was set by agreement with VASP.", "The gap in r²SCAN is usually too narrow, but the 4f levels that are left out, above all Pr's and Tb's, can really lie inside a wide gap, and make the real one narrower still."], "structure": {"cell": {"a": 6.953, "b": 9.512, "c": 6.338}, "sites": [["Er", "4c", 0.101, 0.25, 0.458], ["Sc", "4a", 0, 0, 0], ["S", "4c", 0.4492, 0.25, 0.6483], ["S", "8d", 0.184, 0.5733, 0.676]], "relaxed_in": "r²SCAN", "starting_structure": "a calculated one from the Materials Project"}, "values": {"bulk_modulus_GPa": 82.0, "shear_modulus_GPa": 39.4, "young_modulus_GPa": 102, "poisson_ratio": 0.29, "elastically_stable": true, "elastic_constants_GPa": {"C11": 190, "C12": 58.2, "C13": 62.8, "C22": 113, "C23": 46.6, "C33": 125, "C44": 21.9, "C55": 52.1, "C66": 47.5}, "density_g_per_cm3": 4.89, "hydrostatic_bulk_modulus_GPa": 79.2, "bulk_modulus_bounds_GPa": [79.2, 84.8], "shear_modulus_bounds_GPa": [37.1, 41.6], "universal_anisotropy_index": 0.68, "bulk_over_shear_modulus": 2.08, "young_moduli_along_x_y_z_GPa": [146, 87.9, 96.1], "linear_compressibilities_along_x_y_z_per_TPa": [1.84, 5.89, 4.89], "longitudinal_sound_speed_km_per_s": 5.25, "transverse_sound_speed_km_per_s": 2.84, "mean_sound_speed_km_per_s": 3.17, "debye_temperature_K": 342, "minimum_lattice_thermal_conductivity_W_per_m_K": 0.8}, "ground_state": {"method": "r²SCAN", "program": "our DFT code", "energy_above_hull_meV_per_atom": 16, "magnetic_order_without_4f_moments": "none"}, "notes_on_the_results": {"notes": ["The remaining notes are on the crystal's structure and ground state.", "The crystal's relaxation began in space group Pna2_1 with 20 atoms in the primitive cell, and ended within 0.03 Å of the higher symmetry of space group Pnma."]}, "run_times": {"this_property": ["Our DFT code, r²SCAN relaxation in a fixed cell for the elastic constants, 7 runs (20 atoms, 54 k-points): from 11 s (1 step) to 24 s (4 steps) on 16 vCPUs (AMD EPYC), summing to 2.4 min."]}}